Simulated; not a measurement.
{"formula": "BaTcO4", "space_group": "I4_1/a", "property": "relaxed structure and formation energy", "method": {"name": "r²SCAN", "program": "dft", "known_error": "On oxides and halides in our tests, it missed measured formation enthalpies by 0.07 eV per atom and volumes by 1% on average. Its competing phases and elements may have used any of our builds. Put on one zero, their energies agreed within 0.13 meV per atom in nine of ten, but about one magnetic run in fifty ended in another state."}, "notes": ["A learned potential took the relaxation's first steps, and DFT finished it. No distortion of lower symmetry was looked for, except any that an order of spins or orbitals brings, so the crystal may be unstable against one.", "The hull is built from a list of measured and predicted phases of these elements, in the same method. Most of those were relaxed by a learned potential and then loosely by DFT, which in a few left the potential's cell as it was.", "In our tests the cohesive energies of 22 transition metals missed by 0.4 eV per atom on average, and a compound carries its elements' errors in proportion.", "The density takes Tc's mass number as 98.", "The formation energy is relative to bcc Ba, hcp Tc and O₂ molecules.", "Our list of phases has no other structure of this formula, so none was compared.", "Technetium has no stable isotope, so this crystal is radioactive.", "r²SCAN can choose the wrong magnetic order, or give one to a crystal that really has none."], "caution": "Some of these results are doubtful; see the notes after them.", "values": {"formation_energy_eV_per_atom": -2.254, "energy_above_hull_meV_per_atom": 0, "cohesive_energy_eV_per_atom": 5.53, "band_gap_eV": 0.26, "gap_is_direct": false, "least_direct_gap_eV": 0.49, "density_g_per_cm3": 4.93, "volume_Å3_per_atom": 16.78, "magnetic_order": "antiferromagnetic", "kind_of_order_is_decided_in_this_method": true, "net_moment_μB_per_formula_unit": 0.0, "dimensions_of_bonding": 3, "is_polar": false, "nearest_neighbours_Å": {"Tc–O": 1.77, "Ba–O": 2.75}, "neighbours": {"Ba": "8 O (4 at 2.75 and 4 at 2.77 Å) [BaO₈ triangular dodecahedron]", "Tc": "4 O at 1.77 Å [TcO₄ tetrahedron, angles 106 to 118°]", "O": "1 Tc at 1.77 Å and 2 Ba at 2.75 and 2.77 Å"}, "shortest_distances_of_other_pairs_Å": {"Ba–Tc": 3.98}, "lowest_mixture_of_other_formulas": [{"formula": "Ba3Tc2O9", "space_group": "R-3m", "share_of_atoms": 0.467, "formation_energy_eV_per_atom": -2.376, "structure_is_by_analogy": true}, {"formula": "BaTc2O8", "space_group": "C2/m", "share_of_atoms": 0.367, "formation_energy_eV_per_atom": -1.975, "structure_is_from": "Alexandria"}, {"formula": "BaTcO3", "space_group": "P6_3/mmc", "share_of_atoms": 0.167, "formation_energy_eV_per_atom": -2.416, "structure_is_from": "the Materials Project"}], "energy_above_that_mixture_meV_per_atom": -18}, "structure": {"origin_choice": 2, "cell": {"a": 5.623, "c": 12.737}, "sites": [["Ba", "4a", 0, 0.25, 0.125], ["Tc", "4b", 0, 0.25, 0.625], ["O", "16f", 0.1167, 0.0076, 0.6968]], "relaxed_in": "r²SCAN", "before_relaxation": {"source": "a calculated one from the Open Quantum Materials Database", "space_group": "I4_1/a", "origin_choice": 2, "cell": {"a": 5.623, "c": 12.676}, "sites": [["Ba", "4a", 0, 0.25, 0.125], ["Tc", "4b", 0, 0.25, 0.625], ["O", "16f", 0.1191, 0.0079, 0.6996]]}}, "notes_on_the_results": {"notes": ["Through its 8 O, Ba shares edges with 4 Ba, and corners with 8 Tc. Through its 4 O, Tc shares corners with 8 Ba.", "The relaxed crystal is itself among the listed phases, one from OQMD.", "The band gap is indirect, from the zone-boundary point k = (0.5, 0, 0.5) to the zone-boundary point k = (0, 0, 1). The least direct gap lies at the zone-boundary point k = (0, 0, 1). Here k is in the reciprocal axes of the conventional cell.", "Without a U, the gap in r²SCAN of a compound with moments on an open d shell can be several times too narrow."]}, "run_times": {"relaxation_and_ground_state": ["The learned potential PET-MAD, first guess at the structure, which DFT may not use (12 atoms): 13 s on 4 vCPUs (AMD EPYC).", "r²SCAN single point, 7 runs (12 atoms): from 13 s (5×5×5 k-mesh, light settings) to 72 s (200 k-points, spin-polarised) on 4 vCPUs (Intel Xeon), summing to 3.4 min.", "r²SCAN single point, 5 runs (spin-polarised): from 8 s to 27 s (both of those: 24 atoms, 64 k-points, light settings) on 16 vCPUs, summing to 88 s.", "r²SCAN relaxation (12 atoms, 200 k-points, spin-polarised, 7 steps): 37 s on 16 vCPUs (Intel Xeon).", "r²SCAN single point with band energies, 2 runs (12 atoms, 200 k-points, spin-polarised): 26 s (bands at 18 k-points) and 44 s (bands at 98 k-points) on 16 vCPUs (Intel Xeon).", "Together these used 66 vCPU-minutes."]}}